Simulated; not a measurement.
{"formula": "Zr3Fe8Al", "space_group": "R3m", "property": "magnetic moments under pressure", "method": {"name": "r²SCAN, from cells of slightly less and more volume with the shape and atoms relaxed, at 0 K", "program": "dft", "known_error": "In our tests of r²SCAN on three strongly magnetic metals, the net moment's fall with pressure was within 12% of the measured one in two of them, but three times too small in YFe₂, and in 29 crystals whose d ln m/d ln V was 1 or more, another meta-GGA found no magnetic order in half, and typically differed by a factor of two in the rest."}, "notes": ["The remaining notes are on the crystal's structure and ground state.", "r²SCAN puts the magnetic metals Cr, Fe and Co too low in energy beside many of their compounds, so one that has been made can seem unstable, most of all where that element is among its competing phases.", "r²SCAN can give a metal moments that are too large, or that the real one lacks, and can choose the wrong order."], "caution": "The crystal's structure or ground state is in some doubt; see the notes after the results.", "structure": {"cell": {"a": 4.952, "c": 24.259}, "sites": [["Zr", "3a", 0, 0, 0], ["Zr", "3a", 0, 0, 0.1276], ["Zr", "3a", 0, 0, 0.5064], ["Fe", "3a", 0, 0, 0.3146], ["Fe", "3a", 0, 0, 0.8149], ["Fe", "9b", 0.1672, 0.8328, 0.3973], ["Fe", "9b", 0.1673, 0.8327, 0.8994], ["Al", "3a", 0, 0, 0.6291]], "relaxed_in": "r²SCAN", "starting_structure": "a calculated one from the Materials Project"}, "values": {"log_moment_slope_with_log_volume": 1.16, "hydrostatic_bulk_modulus_GPa": 140}, "ground_state": {"method": "r²SCAN", "program": "dft", "energy_above_hull_meV_per_atom": 13, "magnetic_order": "ferrimagnetic"}, "notes_on_the_results": {"notes": ["With 2% less and more volume (steps of 0.02 in ln V), and the shape and atoms relaxed, in the same magnetic order, the pressure changes by +2.90 and −2.71 GPa, which is a bulk modulus of 140 GPa. Each 1% of volume changes a by 0.33% and c by 0.33%.", "The integral of the spin density's size, which is 2.04 μB per atom, changes by −2.38% when squeezed and by +2.25% when stretched, so d ln m/d ln V is 1.16. The net moment changes by −0.216 and +0.181 μB per formula unit.", "The remaining notes are on the crystal's structure and ground state.", "Learned potentials relaxed some other structures of this formula and put them higher, and DFT didn't calculate them, so one may still be lower."]}, "run_times": {"this_property": ["r²SCAN relaxation in a fixed cell, 5 runs (12 atoms, 500 k-points, spin-polarised): from 31 s (2 steps) to 70 s (3 steps) on 16 vCPUs (AMD EPYC), summing to 4.0 min."]}}